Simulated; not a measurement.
{"formula": "K3TlBr6", "space_group": "P2_1/c", "property": "band gap", "method": {"name": "HSE06, without phonons or spin–orbit coupling, but for the values that name the coupling", "program": "dft", "known_error": "In our tests on 150 semiconductors to which it gave 1 to 4 eV, HSE06 missed the measured gap by 0.3 eV on average, and was up to about 1 eV too narrow in ionic ones."}, "notes": ["The change that spin–orbit coupling makes to the gap is from HSE06 made self-consistent with it.", "In our tests on 16 gaps under 4 eV, HSE06 with the coupling was 0.2 eV narrower than measured on average, and it can be 1 eV narrower in an ionic crystal.", "Coordinates of k are in the reciprocal axes of the conventional cell."], "caution": "The crystal's structure or ground state is in some doubt; see the notes after the results.", "values": {"band_gap_eV": 2.92, "gap_type": "indirect", "valence_top_at": "zone-boundary point k = (0.5, 0, 0)", "conduction_bottom_at": "Γ", "least_direct_gap_eV": 2.97, "least_direct_gap_at": "Γ", "band_gap_with_spin_orbit_eV": 2.84, "gap_type_with_spin_orbit": "direct, or nearly so", "least_direct_gap_with_spin_orbit_eV": 2.84}, "structure": {"cell": {"a": 7.476, "b": 8.321, "c": 13.072, "beta": 123.1}, "sites": [["K", "2a", 0, 0, 0], ["K", "4e", 0.2073, 0.0967, 0.7488], ["Tl", "2d", 0.5, 0, 0.5], ["Br", "4e", 0.1378, 0.1664, 0.4432], ["Br", "4e", 0.2745, 0.7108, 0.4288], ["Br", "4e", 0.4067, 0.05, 0.2682]], "relaxed_in": "r²SCAN+rVV10", "starting_structure": "a calculated one from the Alexandria database"}, "ground_state": {"method": "r²SCAN+rVV10", "program": "dft", "energy_above_hull_meV_per_atom": 4, "band_gap_eV": 2.21, "band_gap_with_spin_orbit_eV": 2.15, "magnetic_order": "none"}, "notes_on_the_results": {"notes": ["The remaining notes are on the crystal's structure and ground state.", "Learned potentials relaxed some other structures of this formula and put them higher, and DFT didn't calculate them, so one may still be lower."]}, "run_times": {"this_property": ["HSE06 single point with band energies (20 atoms, 18 k-points, bands at 9 k-points): 39 s on 32 vCPUs (Intel Xeon).", "HSE06 single point with band energies (20 atoms, 8 k-points, bands at 2 k-points): 15 s on 16 vCPUs (AMD EPYC).", "HSE06+SOC single point with band energies (20 atoms, 8 k-points, bands at 2 k-points): 71 s on 32 vCPUs (AMD EPYC).", "Together these used 63 vCPU-minutes."]}}